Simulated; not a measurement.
{"formula": "Cs2NaGdAt6", "space_group": "Fm-3m", "property": "band gap", "method": {"name": "HSE06, without phonons or spin–orbit coupling, but for the values that name the coupling", "program": "dft", "known_error": "We have no test against measurement on compounds of At, and in our tests on ten ionic halides to which it gave 4 to 6 eV, HSE06 was 1.1 to 2.6 eV narrower than the measured band gap."}, "notes": ["That is with the moments along c, and is only an estimate, since a magnet's band edges may be other states in the two methods.", "The remaining notes are on the crystal's structure and ground state.", "Nearly all the compounds of At from which the hull is built are copies of like elements' compounds, so a missing competing phase is likelier than usual.", "Spin–orbit coupling, left out unless a result names it, is strong in At. In our r²SCAN tests it raised four astatides' formation energies by 0.2 eV per At atom, lowered KAtF₄'s by as much, and narrowed the astatides' gaps by up to 0.9 eV.", "r²SCAN+rVV10 can choose the wrong magnetic order, or give one to a crystal that really has none."], "caution": "The crystal's structure or ground state is in some doubt; see the notes after the results.", "structure": {"cell": {"a": 12.475}, "sites": [["Cs", "8c", 0.25, 0.25, 0.25], ["Na", "4a", 0, 0, 0], ["Gd", "4b", 0.5, 0.5, 0.5], ["At", "24e", 0.2512, 0, 0]], "relaxed_in": "r²SCAN+rVV10", "starting_structure": "a guess, made by putting other elements into another crystal's structure, with its cell estimated from like compounds, by learned potentials and a fit to DFT's volumes"}, "values": {"band_gap_eV": 3.46, "gap_type": "direct", "valence_top_at": "Γ", "conduction_bottom_at": "Γ", "least_direct_gap_eV": 3.46, "band_gap_with_spin_orbit_eV": 2.82}, "ground_state": {"method": "r²SCAN+rVV10", "program": "dft", "energy_above_hull_meV_per_atom": 24, "band_gap_eV": 2.24, "band_gap_with_spin_orbit_eV": 1.6, "magnetic_order": "ferromagnetic", "kind_of_order_is_decided_in_this_method": false}, "notes_on_the_results": {"notes": ["Both edges belong to the majority spin.", "The gap with spin–orbit coupling is HSE06's, less the 0.64 eV that the coupling takes from the gap in r²SCAN+rVV10 on this structure.", "The remaining notes are on the crystal's structure and ground state.", "The magnetic order is undecided, since the lowest states are too close to rank with confidence. The spins lie 8.8 Å or more apart and hardly couple, so they would be paramagnetic at all but the lowest temperatures."]}, "run_times": {"this_property": ["HSE06 single point with band energies (10 atoms, 16 k-points, bands at 2 k-points, spin-polarised): 56 s on 16 vCPUs (Intel Xeon)."]}}